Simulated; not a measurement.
{"conductor": "W (bcc)", "boundary": "Σ57 (558)[1-10] symmetric tilt boundary", "disorientation_deg": 61.1, "series": ["The resistance of grain boundaries in W (bcc): symmetric tilt about [1-10]", "The resistance of the Σ57 (558)[1-10] symmetric tilt boundary in cubic conductors"], "method": "Landauer transmission at zero bias between two semi-infinite perfect crystals, from plane-wave PAW DFT in our DFT code, in r²SCAN, PBEsol, LAK (the meta-GGA of Lebeda, Aschebrock and Kümmel) and PBEsol+SOC (with spin–orbit coupling), all on one structure. The junction's potential comes from a slab of 185 atoms, with about 15 Å or more of each crystal, k-points that span 38 Å or more, a Gaussian smearing of 0.1 eV and no search for lower electronic states. Each crystal's potential comes from a bulk run of its own. The plane waves fade out smoothly around 330 eV in r²SCAN, 330 eV in PBEsol, 570 eV in LAK and 330 eV in PBEsol+SOC. The conductance per area, G, is averaged over the electrons' energies at 300 K, with the atoms at rest, and is summed over 383 inequivalent k-points in r²SCAN, which the program refined. With G₁ and G₂ the perfect crystals' ballistic conductances, the specific resistance is 1/G − (1/G₁ + 1/G₂)/2, a formula that takes the arriving electrons' directions to be randomised. 1 fΩ m² is 10⁻¹⁵ Ω m². In r²SCAN, PBEsol, LAK and PBEsol+SOC we left out the program's second self-consistent run, at 300 K and on refined k-points.", "structure_found_by": "The clean boundary is flat, ordered and at 0 K. 1,368 trials on interatomic potentials, ranked by the learned potential PET-MAD, proposed its forms. r²SCAN relaxed the best in a periodic bicrystal, whose boundaries are about 13 Å apart, and this is the lowest that ended soundly, or the simplest that ties with it. It was then set between two perfect crystals at r²SCAN's lattice, which were held at the offset of that bicrystal's grains, and r²SCAN relaxed the 25 Å between them again, in a slab with about 7 Å or more of each.", "tests": "On 15 ordered grain boundaries in 11 conductors, 25 Å of each crystal in the slab changed the resistance by at most 0.5%. Relaxing a region about 10 Å thicker around each of those boundaries changed its resistance by at most 2%. As a second code, SIESTA with TBtrans repeated 200 of our smaller ordered boundaries in PBEsol, on the same structures and by the same formula. Of those, 95 had a guest, and 183 were drawn at random. It gave no result on 2 more. Our DFT code's whole resistance differed from SIESTA's by a median 1.3%, and by at most 20%.", "lab_check": "This method missed its lab check. As a share of what measured polycrystals show for each boundary crossed, which is itself uncertain by up to twofold, the median resistance of clean coincidence boundaries was about 90% in Al, 20% in Cu and 20% in Ni. Against less certain measurements it was about 50% in Au and 80% in Mo. Aluminium's coherent twin resisted 9 times as much as in its one measurement, in each of two programs. Earlier studies by this method missed too, as real boundaries in bulk metals resisted more than the calculated ones.", "doubts": ["Some of these results are doubtful; see the notes after them."], "results": {"r²SCAN": {"specific_resistance_fOhm_m2": 1.2, "conductance_per_fOhm_m2": 0.4174, "perfect_crystal's_ballistic_conductance_per_fOhm_m2": 0.836, "percent_of_channels_reflected": 50.1, "program's_estimate_of_the_k_sum's_error_in_the_conductance_percent": 0.7}, "PBEsol": {"specific_resistance_fOhm_m2": 1.09, "conductance_per_fOhm_m2": 0.4591, "perfect_crystal's_ballistic_conductance_per_fOhm_m2": 0.921, "percent_of_channels_reflected": 50.2, "program's_estimate_of_the_k_sum's_error_in_the_conductance_percent": 0.7}, "LAK": {"specific_resistance_fOhm_m2": 1.45, "conductance_per_fOhm_m2": 0.3542, "perfect_crystal's_ballistic_conductance_per_fOhm_m2": 0.728, "percent_of_channels_reflected": 51.4, "program's_estimate_of_the_k_sum's_error_in_the_conductance_percent": 0.7}, "PBEsol+SOC": {"specific_resistance_fOhm_m2": 1.3, "conductance_per_fOhm_m2": 0.3882, "perfect_crystal's_ballistic_conductance_per_fOhm_m2": 0.786, "percent_of_channels_reflected": 50.6, "program's_estimate_of_the_k_sum's_error_in_the_conductance_percent": 0.8}}, "range_across_methods_as_percent_of_their_mean": 28.4, "resistivity_that_one_such_boundary_across_a_line_every_10_nm_would_add_uOhm_cm": {"r²SCAN": 12.0, "PBEsol": 10.9, "LAK": 14.5, "PBEsol+SOC": 13.0}, "copper_calculated_likewise": {"boundary": "Σ5 (210)[001] symmetric tilt boundary", "specific_resistance_fOhm_m2": {"r²SCAN": 0.142, "PBEsol": 0.14, "LAK": 0.146}, "this_boundary's_over_that": {"r²SCAN": 8.5, "PBEsol": 7.8, "LAK": 9.9}}, "the_boundary": {"about": "In r²SCAN, for the clean boundary in the periodic bicrystal. A bond joins atoms within 3.83 Å. An atom is disturbed if its neighbours lie, as a root mean square, over a tenth of the shortest bond from their places in either grain.", "lattice_constants_A": [3.169, 3.169, 3.169], "energy_J_m2": 2.291, "excess_volume_A3_per_A2": 0.21, "repeat's_area_A2": 53.6, "the_boundary's_plane_is": "no mirror or glide plane", "disturbed_atoms_per_nm2": 28.0, "net_bonds_missing_per_nm2": 9.3, "shortest_distances_A": {"bicrystal": {"W–W": 2.47}, "bulk": {"W–W": 2.74}}}, "its_electrons": {"method": "r²SCAN", "percent_reflected_at_0.15_eV_below_the_Fermi_level_at_it_and_0.15_eV_above": [49, 50, 53], "least_and_most_Bader_charge_e": {"between_the_crystals": {"W": [-0.23, 0.12]}, "in_the_lower_crystal": {"W": 0.01}}}, "structure": {"repeat_in_the_plane_A": [[4.4816, 0.0, 0.0], [2.2408, 11.9627, 0.0]], "lower_crystal": {"fills_the_heights_below_A": 0.56, "vectors_A": [[-4.4816, 0.0, 0.0], [2.2408, -11.9627, 0.0], [0.0, 2.7283, 0.2968]], "atoms_A": [["W", 3.361, 10.243, 6.644]]}, "atoms_between_A": [["W", 3.361, 3.525, 0.71], ["W", 3.361, 6.253, 1.005], ["W", 3.361, 8.981, 1.302], ["W", 3.361, 11.711, 1.597], ["W", 1.12, 2.47, 1.893], ["W", 1.12, 5.195, 2.183], ["W", 5.602, 7.928, 2.476], ["W", 5.602, 10.663, 2.78], ["W", 3.361, 1.424, 3.087], ["W", 3.361, 4.141, 3.379], ["W", 3.361, 6.868, 3.66], ["W", 3.361, 9.615, 3.962], ["W", 1.12, 0.383, 4.278], ["W", 1.12, 3.095, 4.58], ["W", 1.12, 5.814, 4.854], ["W", 5.602, 8.558, 5.136], ["W", 5.602, 11.304, 5.462], ["W", 3.361, 2.051, 5.784], ["W", 3.361, 4.756, 6.06], ["W", 3.361, 7.495, 6.307], ["W", 3.361, 10.261, 6.623], ["W", 1.12, 1.017, 6.98], ["W", 1.12, 3.707, 7.277], ["W", 5.602, 6.429, 7.499], ["W", 5.602, 9.199, 7.767], ["W", 3.361, -0.007, 8.168], ["W", 3.361, 2.669, 8.507], ["W", 3.361, 5.373, 8.715], ["W", 3.361, 8.123, 8.898], ["W", 3.361, 10.928, 9.314], ["W", 1.12, 1.63, 9.746], ["W", 1.12, 4.318, 9.972], ["W", 5.602, 7.044, 10.09], ["W", 5.602, 9.809, 10.346], ["W", 3.361, 0.645, 10.99], ["W", 3.361, 3.335, 11.233], ["W", 3.361, 6.061, 11.332], ["W", 3.361, 8.779, 11.409], ["W", 3.361, 11.463, 12.1], ["W", 1.12, 2.17, 12.64], ["W", 1.12, 4.87, 12.689], ["W", 5.602, 7.526, 12.719], ["W", 5.602, 10.217, 12.838], ["W", 3.361, 8.458, 13.968], ["W", 3.361, 5.74, 14.038], ["W", 3.361, 3.054, 14.081], ["W", 3.361, 0.42, 14.283], ["W", 5.602, 9.423, 15.177], ["W", 5.602, 6.715, 15.275], ["W", 1.12, 4.012, 15.38], ["W", 1.12, 1.316, 15.552], ["W", 3.361, 10.614, 16.043], ["W", 3.361, 7.78, 16.493], ["W", 3.361, 5.043, 16.653], ["W", 3.361, 2.344, 16.845], ["W", 5.602, 11.632, 17.18], ["W", 5.602, 8.847, 17.657], ["W", 5.602, 6.082, 17.878], ["W", 1.12, 3.359, 18.067], ["W", 1.12, 0.685, 18.371], ["W", 3.361, 9.932, 18.745], ["W", 3.361, 7.152, 19.075], ["W", 3.361, 4.415, 19.306], ["W", 3.361, 1.714, 19.572], ["W", 5.602, 10.972, 19.903], ["W", 5.602, 8.218, 20.253], ["W", 1.12, 5.464, 20.517], ["W", 1.12, 2.75, 20.782], ["W", 1.12, 0.047, 21.09], ["W", 3.361, 9.279, 21.414], ["W", 3.361, 6.529, 21.714], ["W", 3.361, 3.8, 21.99], ["W", 3.361, 1.084, 22.28], ["W", 5.602, 10.327, 22.59], ["W", 5.602, 7.587, 22.894], ["W", 1.12, 4.855, 23.185], ["W", 1.12, 2.134, 23.475], ["W", 3.361, 11.375, 23.775], ["W", 3.361, 8.644, 24.077], ["W", 3.361, 5.91, 24.371], ["W", 3.361, 3.183, 24.658], ["W", 3.361, 0.464, 24.954], ["W", 5.602, 9.698, 25.256]], "upper_crystal": {"fills_the_heights_above_A": 25.406, "vectors_A": [[4.4816, 0.0, 0.0], [-2.2408, 11.9627, 0.0], [0.0, -2.7283, 0.2968]], "atoms_A": [["W", 3.361, 1.72, 19.619]]}}, "notes_on_the_results": {"doubts": ["In the transmission's longer slab r²SCAN leaves a force of 0.14 eV/Å on a relaxed atom."]}, "run_times": ["r²SCAN relaxation between two leads, in our DFT code (131 atoms): 369 s on 32 vCPUs (AMD EPYC 9755).", "r²SCAN transmission in our DFT code (185 atoms): 213 s on one H100.", "PBEsol transmission in our DFT code (185 atoms): 4,567 s on 32 vCPUs (Intel Xeon).", "LAK transmission in our DFT code (185 atoms): 3,644 s on 32 vCPUs (AMD EPYC 9755).", "PBEsol+SOC transmission in our DFT code (185 atoms): 1,096 s on one H100."]}